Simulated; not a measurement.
{"formula": "AgIn3As2S2", "space_group": "P-4m2", "property": "surface energy and band edges", "of": {"face": "(0 0 1)", "termination": "half a plane of Ag, with S at 1.43 Å beneath it as cut"}, "method": {"name": "r²SCAN+rVV10 on a slab, with HSE06 for the band edges that are marked so", "program": "dft", "known_error": "In our tests on ten faces, ionisation energies were on average 0.4 eV off in HSE06 and 0.8 in r²SCAN, and up to 1.1 and 1.7 too low (MgO), and seven faces' affinities 0.3 and 0.4 eV off on average, and up to 0.9 and 1.2; the surface energy is untested."}, "notes": ["Those differ slightly, which adds to the error of any difference between the runs, and can by itself fail a check.", "The cut leaves half of one plane on each side, and a face that ends in a whole plane can have very different values.", "The cut breaks 11.3 Ag–S (2.54 Å) bonds per nm², for the two new faces together.", "The slab is bare and stoichiometric. A learned potential (PET-OMat) chose its cut and starting positions, from which r²SCAN+rVV10 relaxed it, with its middle held. A reconstruction may have been missed.", "The remaining notes are on the crystal's structure and ground state.", "r²SCAN+rVV10 puts Cu's and Ag's filled d levels too high, so such a compound's gap is typically 0.6 to 1.1 eV too narrow, and can close."], "caution": "Some of these results are doubtful; see the notes after them.", "structure": {"cell": {"a": 4.205, "c": 11.831}, "sites": [["Ag", "1a", 0, 0, 0], ["In", "1d", 0, 0, 0.5], ["In", "2f", 0.5, 0.5, 0.2386], ["As", "2g", 0, 0.5, 0.3689], ["S", "2g", 0, 0.5, 0.8788]], "relaxed_in": "r²SCAN+rVV10", "starting_structure": "a calculated one, made by putting other elements into a structure from the Materials Project or the Crystallography Open Database and relaxing it with the learned potential PET-OMat", "slab": {"atoms": 32, "thickness_A": 23.7, "surface_cell": {"a": 5.95, "b": 5.95, "gamma": 90.0}}}, "values": {"surface_energy_J_per_m2": 0.37, "ionisation_energy_eV": 5.43, "electron_affinity_eV": 5.24, "ionisation_energy_hse06_eV": 5.71, "electron_affinity_hse06_eV": 5.03, "gap_at_face_eV": 0.18, "tensile_surface_stress_averaged_over_directions_N_per_m": 0.2, "outer_atoms_move_out_from_slab_middle_A": {"Ag": -1.15}}, "ground_state": {"method": "r²SCAN+rVV10", "program": "dft", "energy_above_hull_meV_per_atom": 42, "magnetic_order": "none"}, "notes_on_the_results": {"notes": ["Relaxing moves Ag atoms by up to 1.2 Å, so the values are of a face that has rearranged, and may no longer end as it was cut."]}, "run_times": {"this_property": ["The learned potential PET-OMat, first guess at the structure, which DFT may not use (8 atoms): 9 s on 4 vCPUs (AMD EPYC).", "The learned potential PET-OMat, screening and relaxations of candidate slabs, 3 runs (at most 128 atoms): from 34 s (1 face) to 5.1 min (14 faces) on 16 vCPUs, summing to 6.7 min.", "r²SCAN+rVV10 relaxation in a fixed cell (16 atoms, 16 k-points, cell with vacuum, 5 steps): 72 s on 4 vCPUs (Intel Xeon Platinum 8124M).", "r²SCAN+rVV10 relaxation in a fixed cell (32 atoms, 16 k-points, cell with vacuum, 4 steps): 5 s on one H100 GPU.", "r²SCAN+rVV10 relaxation in a fixed cell, 4 runs (8 k-points, cell with vacuum): from 62 s (32 atoms, 7 steps) to 2.6 min (64 atoms, 5 steps) on 16 vCPUs (AMD EPYC), summing to 6.1 min.", "r²SCAN+rVV10 single point, 5 runs: from 16 s (16 atoms, 9 k-points, cell with vacuum) to 35 s (32 atoms, 25 k-points, cell with vacuum) on 4 vCPUs (AMD EPYC), summing to 2.1 min.", "r²SCAN+rVV10 single point, 7 runs: from 14 s (8 atoms, 170 k-points) to 93 s (64 atoms, 10 k-points, cell with vacuum) on 16 vCPUs (AMD EPYC), summing to 5.0 min.", "r²SCAN+rVV10 single point with band energies, 3 runs (cell with vacuum): from 30 s (32 atoms, 25 k-points, bands at 17 k-points) to 3.9 min (64 atoms, 10 k-points, bands at 18 k-points) on 16 vCPUs (AMD EPYC), summing to 6.3 min.", "r²SCAN+rVV10 single point with band energies (8 atoms, 147 k-points, bands at 1 k-point): 15 s on 4 vCPUs (Intel Xeon Platinum 8488C).", "HSE06 single point (8 atoms, 147 k-points): 19 s on 16 vCPUs (Intel Xeon 6975P-C).", "HSE06 single point, 4 runs: from 88 s (8 atoms, 147 k-points) to 41 min (32 atoms, 6 k-points, cell with vacuum) on 16 vCPUs, summing to 72 min.", "HSE06 single point with band energies (8 atoms, 147 k-points, bands at 5 k-points): 39 s on 16 vCPUs (AMD EPYC).", "Together these used 26 vCPU-hours and 5 s of an H100.", "These runs were for 3 cuts of its faces together."]}}